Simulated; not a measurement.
{"formula": "La2Si2O7", "space_group": "P1", "property": "large polarons", "method": {"name": "r²SCAN, by Fröhlich's model and Feynman's solution of it, from the band masses, the Born charges and the vibrations at Γ", "program": "dft", "known_error": "In our tests on six simple semiconductors and halides, the electrons' coupling lay within 20% of the value that follows from measurements in five (listed by Devreese, arXiv:cond-mat/0004497) and was half of it in CuCl (whose measured phonon we took from memory), and holes, edges of d or f bands and compounds of Pb, Bi or Po weren't tested."}, "notes": ["Masses are in electron masses, at the polar phonons' energy from each band edge, and α is the Fröhlich coupling. The model leaves out short-range forces, which can trap a carrier whatever its α.", "Here k is in the reciprocal vectors of the cell that is given.", "The remaining notes are on the crystal's structure and ground state.", "The gap in r²SCAN is typically 20 to 30% too narrow, by our tests."], "caution": "The crystal's structure or ground state is in some doubt; see the notes after the results.", "values": {"electron_frohlich_coupling": 8.55, "electron_polaron_binding_meV": null, "electron_polaron_mass_m_e": null, "hole_frohlich_coupling": 9.25, "hole_polaron_binding_meV": null, "hole_polaron_mass_m_e": null, "mean_longitudinal_polar_phonon_meV": 57}, "structure": {"cell": {"a": 6.768, "b": 6.952, "c": 6.988, "alpha": 63.68, "beta": 88.03, "gamma": 88.82}, "sites": [["La", "1a", 0, 0, 0], ["La", "1a", 0.0624, 0.5271, 0.481], ["La", "1a", 0.3081, 0.003, 0.4921], ["La", "1a", 0.5745, 0.4412, 0.8538], ["Si", "1a", 0.1111, 0.4818, 0.9661], ["Si", "1a", 0.4614, 0.8725, 0.0539], ["Si", "1a", 0.5766, 0.4371, 0.3561], ["Si", "1a", 0.8082, 0.0183, 0.497], ["O", "1a", 0.0267, 0.6077, 0.0987], ["O", "1a", 0.2397, 0.6227, 0.7421], ["O", "1a", 0.2565, 0.2794, 0.0967], ["O", "1a", 0.3138, 0.9631, 0.857], ["O", "1a", 0.3205, 0.8202, 0.2652], ["O", "1a", 0.3667, 0.3552, 0.4779], ["O", "1a", 0.5556, 0.6257, 0.107], ["O", "1a", 0.6385, 0.0407, 0.01], ["O", "1a", 0.6437, 0.8488, 0.6441], ["O", "1a", 0.6755, 0.2317, 0.3233], ["O", "1a", 0.7085, 0.5079, 0.4982], ["O", "1a", 0.9316, 0.3906, 0.874], ["O", "1a", 0.9541, 0.9165, 0.3747], ["O", "1a", 0.9636, 0.1155, 0.6073]], "relaxed_in": "r²SCAN", "starting_structure": "a guess, made by putting other elements into another crystal's structure, and relaxing or resizing it with learned potentials"}, "ground_state": {"method": "r²SCAN", "program": "dft", "energy_above_hull_meV_per_atom": 18, "magnetic_order": "none"}, "notes_on_the_results": {"notes": ["ε∞ is 3.42 and ε₀ is 13.3, and 1/ε∞ − 1/ε₀, as a mean over directions, is 0.217. The longitudinal polar modes that screen most lie between 29 and 128 meV. One mean stands for them only roughly.", "Electrons, at the zone-boundary point k = (0.5, 0, 0): the conductivity mass is 5.8, and α uses ⟨√m⟩² = 5.9. Summed over the polar modes, α is 8.55, and with a mean phonon of 57 meV the length √(ħ/2mω) is 3.4 Å. The polaron is bound by 608 meV, and its mass is 430. With the band's anisotropy, the coupling adds to the polaron's mass, to first order, as α = 11.56 would in a round band. By direction and band, the masses run from about 2.1 to 19 or more, so one mass stands for them only roughly. The polaron's binding and mass count as no value, since so strongly coupled a carrier may well trap itself and hop, which a large polaron's model doesn't describe. Many carriers would lie further from the edge than the band was followed, so the conductivity mass and the polaron's mass are rough.", "Holes, at the zone-boundary point k = (0.5, 0.5, 0): the conductivity mass is 6.5, and α uses ⟨√m⟩² = 6.7. Summed over the polar modes, α is 9.25, and with a mean phonon of 56 meV the length √(ħ/2mω) is 3.2 Å. The polaron is bound by 673 meV, and its mass is 830. With the band's anisotropy, the coupling adds to the polaron's mass, to first order, as α = 12.48 would in a round band. By direction and band, the masses run from about 2.4 to 50 or more, so one mass stands for them only roughly. The polaron's binding and mass count as no value, since so strongly coupled a carrier may well trap itself and hop, which a large polaron's model doesn't describe. Many carriers would lie further from the edge than the band was followed, so the conductivity mass and the polaron's mass are rough. At the zone-boundary point k = (0.5, 0, 0) the valence bands are within 0.03 eV of this edge, which a parabola with that conductivity mass wouldn't be, so the holes' values are rough.", "Each band within 0.12 eV of an edge is calculated out to 0.4 Å⁻¹ from it, and interpolated smoothly between the calculated directions. The conductivity mass is from the carriers' mean squared speed in those bands, by Boltzmann's weights. Their kT is set to two fifths of the phonons' energy, so that a parabolic band's current would be carried at that energy.", "For the coupling and the range of masses, a band is taken as a parabola in each direction, which understates α and the polaron's mass where it flattens further out. Where it doesn't reach the phonons' energy, the parabola is fitted where it comes nearest to that, and is rough. In the coupling, a split-off band counts by its Boltzmann factor at 300 K, or is left out if it's over 0.04 eV away and flat in some direction. A polaron's mass is the conductivity mass times the factor that Feynman's whole solution gives for the ellipsoid that best fits its band.", "The remaining notes are on the crystal's structure and ground state.", "The crystal lies 18 meV per atom above another structure of this formula, in space group P4_1."]}, "run_times": {"this_property": ["r²SCAN DFPT Γ-point phonons, permittivity and Born charges with their ground state (22 atoms, 36 k-points, further k-points of its own for the field's response): 75 s on 16 vCPUs (AMD EPYC).", "r²SCAN single point with band energies, 3 runs (22 atoms, 36 k-points): from 10 s (bands at 15 k-points) to 35 s (bands at 189 k-points) on 16 vCPUs (AMD EPYC), summing to 78 s.", "Together these used 41 vCPU-minutes."]}}